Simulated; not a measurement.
{"formula": "SrSbS2I", "space_group": "P2_1/m", "property": "effective masses", "method": {"name": "r²SCAN+rVV10 without spin–orbit coupling or phonons, as the bare bands' conductivity masses, averaged over each edge's carriers at 300 K", "program": "The DFT code and BoltzTraP2 26.3.1", "known_error": "In our tests against HSE06 with spin–orbit coupling, r²SCAN's mean masses were 8% off for the electrons of 12 semiconductors and 13% off for the holes of nine, which were mostly too light."}, "notes": ["A carrier's mass is the harmonic mean over directions.", "The distance to the next band is the least at one k-point, among the states within 0.1 eV of the edge.", "Spin–orbit coupling on its heavy atoms can change the masses markedly.", "Coordinates of k are in the reciprocal axes of the conventional cell.", "The remaining notes are on the crystal's structure and ground state.", "The gap in r²SCAN+rVV10 is typically 20 to 30% too narrow, by our tests."], "values": {"electron_mass_mₑ": 0.36, "electron_masses_by_direction_mₑ": {"along b": 0.14, "at 12° from c": 1.3, "at 12° from the normal to the bc plane": 4.0}, "electron_density_of_states_mass_mₑ": 1.3, "effective_density_of_conduction_states_at_300_K_per_cm3": 3.5e+19, "conduction_bottom_at": "near k = (0.49, 0.38, −0.47)", "distance_to_the_next_conduction_band_eV": 0.82, "hole_mass_mₑ": 0.92, "hole_masses_by_direction_mₑ": {"at 6° from [101]": 0.41, "along b": 1.6, "at 17° from [10−1]": 5.0}, "hole_density_of_states_mass_mₑ": 1.4, "effective_density_of_valence_states_at_300_K_per_cm3": 4.1e+19, "valence_top_at": "zone-boundary point k = (0.5, 0, 0)", "distance_to_the_next_valence_band_eV": 0.22}, "structure": {"cell": {"a": 7.368, "b": 5.273, "c": 8.906, "beta": 106.15}, "sites": [["Sr", "2e", 0.2009, 0.25, 0.4341], ["Sb", "2e", 0.1647, 0.25, 0.9224], ["S", "2e", 0.9313, 0.25, 0.0759], ["S", "2e", 0.9644, 0.25, 0.6566], ["I", "2e", 0.5723, 0.25, 0.3051]], "relaxed_in": "r²SCAN+rVV10", "starting_structure": "a calculated one from the Alexandria database"}, "ground_state": {"method": "r²SCAN+rVV10", "program": "dft", "energy_above_hull_meV_per_atom": 31, "magnetic_order": "none"}, "run_times": {"this_property": ["r²SCAN+rVV10 single point with band energies, 6 runs (10 atoms, 36 k-points): from 4 s (bands at 53 k-points) to 21 s (bands at 320 k-points) on 16 vCPUs, summing to 71 s.", "r²SCAN+rVV10 single point with band energies (10 atoms, 36 k-points, bands at 1 k-point): 15 s on 4 vCPUs (Intel Xeon).", "BoltzTraP2, band interpolation and Boltzmann transport (10 atoms, 4 bands, 816 irreducible k-points): 24 s on 4 vCPUs (AMD EPYC).", "Together these used 22 vCPU-minutes."]}}